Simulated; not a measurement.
{"formula": "BaAs2O6", "space_group": "P6_3/mcm", "property": "Bader charges", "method": {"name": "r²SCAN, with Bader's analysis of the density", "program": "our DFT code", "known_error": "In our tests on over 100 crystals, our DFT code's and VASP's mean charges of an element differed by 0.01 e in the median, and by about 0.3 e at most, in perchlorates, where our DFT code's match a calculation with all the electrons."}, "notes": ["A Bader charge is not an oxidation state: in a salt it's usually smaller, and in an alloy it also counts how the atoms share the space.", "Our own script averages the atoms' charges, and gives any maximum of the density on a bond between two like atoms of a non-metal or metalloid to those atoms.", "The remaining notes are on the crystal's structure and ground state.", "The gap in r²SCAN is typically 20 to 30% too narrow, by our tests."], "values": {"mean_charges_e": {"Ba": 1.7, "As": 2.86, "O": -1.24}, "mean_basin_volumes_Å3": {"Ba": 25.6, "As": 6.0, "O": 14.0}}, "structure": {"cell": {"a": 4.899, "c": 11.703}, "sites": [["Ba", "2a", 0, 0, 0.25], ["As", "4d", "1/3", "2/3", 0], ["O", "12k", 0.3872, 0, 0.0891]], "relaxed_in": "r²SCAN", "starting_structure": "a calculated one from the Open Quantum Materials Database"}, "ground_state": {"method": "r²SCAN", "program": "our DFT code", "energy_above_hull_meV_per_atom": 0, "magnetic_order": "none"}, "run_times": {"this_property": ["Our DFT code, r²SCAN single point with Bader charges (18 atoms, 256 k-points): 32 s on 4 vCPUs (AMD EPYC)."]}}